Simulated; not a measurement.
{"case": "Cl as an interstitial at the interface of C49-TiSi₂(010) on Si(001)", "method": "The results below are calculated by density functional theory, and not measured. Each follows the name of its functional. The learned potential PET-MAD relaxed 308 starting structures. From its lowest, the roomiest holes and displacements of the best, r²SCAN in our DFT code (PAW, 500 eV, Gaussian smearing of 0.1 eV) relaxed 34 to 0.02 eV/Å on a shifted 3×3 k-mesh, and gave the listed sites' values on 6×6. The slab has a dipole correction. Its two ends are held, at the distance that PET-MAD's relaxation or else the clean cell gave, unless r²SCAN's stress across it was over 0.3 GPa and so reset that. HSE06, also in our DFT code, ran on the whole cell at r²SCAN's structures. Its value is its difference from r²SCAN on 4×4, added to r²SCAN's. Taking that on 3×3 instead moves the energies and shifts that are given by up to 0.02 eV. For 3 of HSE06's sites our DFT code warned that a state with a gap or unpaired electrons might lie lower, which wasn't pursued. Band edges are the bulk crystal's in the same functional, placed in the cell by the potential at its atoms. For the lower density, only each region's lowest site, and any undistorted rival of a distorted one, were relaxed again by r²SCAN in a wider cell, with spin where they had it and values on 3×3. The meshes leave a change of under about 0.03 eV between the densities unresolved. A site has spin only where a moment is given. Nothing has spin–orbit coupling.", "check_against_measurements": "This method failed its check against measurements: r²SCAN missed 14 segregation and partition energies at silicides and germanides by 0.46 eV (root mean square), against 0.28 eV for guessing zero, though nearly all of those rest on one study each and about half weren't at equilibrium. Its shifts at the lowest site missed 22 measured changes in the effective barrier, mostly at unknown densities of dopant, by 0.26 eV, against 0.29 eV for guessing no change, and had the right sign for only 11 of the 15 that were 0.1 eV or more. No measurement tested the segregation energy from the semiconductor's interior, which site is lowest, the barriers themselves, or any value in HSE06 or at the lower density.", "numerical_checks": "In 24 cases at contacts, r²SCAN single points in VASP came within 0.08 eV of our DFT code's for one segregation energy each and any shift, and a finer k-mesh moved those by up to 0.04 eV. A longer search found no lower site for that energy but for a form of Se in Si that only a dense sheet can take. A slab thinner by a fifth moved four dopants' energies at one contact by up to 0.07 eV from the semiconductor's interior and 0.13 eV from the metal's.", "limits": "This is one ordered interface at 0 K, with one dopant atom in each cell. It has no steps, dislocations, vacancies, clusters or second phases, which can dominate a real sample, and nothing tests whether so much of the dopant would dissolve.", "interface": "Calculated figures here are r²SCAN's, unless another method is named. C49-TiSi₂ (space group Cmcm, with a = 3.53, b = 13.52 and c = 3.57 Å before straining) is laid with its (010) face on Si(001), and its [0 0 1] direction along the semiconductor's [1 3 0]. The semiconductor has r²SCAN's own lattice, and the contact is strained to fit it, by −3.4% along that direction and −2.4% across it. That leaves it under a mean compression of 8.3 GPa, which a relaxed film lacks. That stress raises a dopant's energy inside the contact by about 0.26 eV for each 5 Å³ that it adds, and does the opposite for one that shrinks the crystal. This orientation was picked because it fits a small cell, and needn't be the one in which a real film grows. The Si ends in a plane of 4 Si, with 1 bond between those atoms. The next plane has 5 Si, and the one over it 5 Ti. The bonds from the semiconductor to the contact, up to 1.2 times the sum of the covalent radii, are 6 Si–Si of 2.36 to 2.56 Å and 4 Si–Ti of 2.67 to 2.79 Å. The slab has 29 Å of the semiconductor under 17 Å of the contact. The contact's far face is held on the strained crystal's sites, and is bare. Hydrogen closes every bond of the semiconductor's far face. The learned potential PET-MAD searched over where each crystal ends and how the two lie, with single atoms of Ti and Si added or removed, and r²SCAN relaxed 10 of its lowest structures. The lowest of those was taken. Short anneals with that potential then found no lower arrangement of the same atoms, and in r²SCAN another is only 0.10 eV higher. The search may have missed a lower structure, and kept only abrupt ones, so any mixing or further reaction of the two crystals is left out. The structure wasn't compared with a measured one.", "definitions": "The segregation energy is that of the cell with Cl on the lowest site found at the interface, less that with it on the lowest found in one side's interior, both as an interstitial. It is negative where the dopant prefers the interface, which reaches from about 2.9 Å under the boundary to 4.7 Å over it. The boundary is the height at which Si, below, meets C49-TiSi₂. The energies in sites count from that lowest site at the interface. Every cell is neutral and has one dopant, so in an interior too the dopants form a sheet. Its carriers can pass to the other side, 1 to 2 nm away, so that reference isn't a bulk crystal's at a set Fermi level. The shift is the doped cell's barrier for electrons less the clean cell's, from the electrostatic potential at the deep atoms of each side, so that it includes any band bending in the first 1 to 2 nm. The barrier for holes changes by as much the other way. A barrier lies between the Fermi level and a band edge of bulk Si, and is negative where the Fermi level is in that band. Cl was also tried in place of Si or Ti, with DFT only where the potential put that near the lowest. Sites that replace different atoms are compared at the chemical potentials that the crystals Si and TiSi₂ set.", "warnings": ["Some of these results are doubtful; see the notes after them."], "dopant_density_in_1e14_per_cm2": 1.69, "segregation_energy_eV": {"from the interior of Si": {"r2SCAN": -3.38, "HSE06": -3.17}, "from the interior of C49-TiSi₂": {"r2SCAN": -6.84, "HSE06": -6.99}}, "electron_barrier_shift_eV": {"r2SCAN": 0.18, "HSE06": 0.22}, "lowest_site_at_the_interface": {"relaxed_in": "r2SCAN", "place": "the interface", "sort": "as an interstitial", "height_over_the_boundary_A": 0.9, "neighbours": "4 Ti at 2.45 to 2.67 Å", "largest_move_of_another_atom_A": 2.5}, "partition_energy_eV": {"inside C49-TiSi₂ less inside Si": {"r2SCAN": 3.46, "HSE06": 3.81}}, "barriers_eV": {"r2SCAN": {"clean": {"for electrons": 0.4, "for holes": 0.38}, "doped": {"for electrons": 0.58, "for holes": 0.2}}, "HSE06": {"clean": {"for electrons": 0.53, "for holes": 0.62}, "doped": {"for electrons": 0.75, "for holes": 0.4}}}, "at_a_lower_density_in_r2SCAN": {"dopant_density_in_1e14_per_cm2": 0.84, "segregation_energy_eV": {"from the interior of Si": -3.13, "from the interior of C49-TiSi₂": -7.28}, "electron_barrier_shift_eV": 0.14, "neighbours_at_the_interface": "4 Ti at 2.46 to 2.65 Å"}, "over_all_sorts_of_site_in_r2SCAN": {"lowest_sort": {"at the interface": "in place of Si", "inside Si": "as an interstitial", "inside C49-TiSi₂": "in place of Si"}, "segregation_energy_eV": {"from the interior of Si": -4.17, "from the interior of C49-TiSi₂": -3.73}, "electron_barrier_shift_eV": 0.12}, "sites": [{"relaxed_in": "r2SCAN", "place": "the interior of Si", "sort": "as an interstitial", "height_over_the_boundary_A": -15.8, "neighbours": "2 Si at 2.17 to 2.18 Å", "largest_move_of_another_atom_A": 0.7, "counts_as_the_interface": false, "energy_eV": {"r2SCAN": 3.38, "HSE06": 3.17}, "raises_the_upper_ends_levels_against_the_lowers_by_eV": {"r2SCAN": 0.47}}, {"relaxed_in": "r2SCAN", "place": "the interior of Si", "sort": "as an interstitial", "height_over_the_boundary_A": -14.4, "neighbours": "2 Si at 2.17 to 2.18 Å", "largest_move_of_another_atom_A": 0.8, "counts_as_the_interface": false, "energy_eV": {"r2SCAN": 3.39}, "raises_the_upper_ends_levels_against_the_lowers_by_eV": {"r2SCAN": 0.46}}, {"relaxed_in": "r2SCAN", "place": "the interface", "sort": "as an interstitial", "height_over_the_boundary_A": -0.8, "neighbours": "2 Si at 2.19 to 2.59 Å", "an_atom_beside_it_bonds_to_one_beside_its_copy_in_the_next_cell": true, "largest_move_of_another_atom_A": 0.9, "counts_as_the_interface": true, "energy_eV": {"r2SCAN": 1.09}, "electron_barrier_shift_eV": {"r2SCAN": null}}, {"relaxed_in": "r2SCAN", "place": "the interface", "sort": "as an interstitial", "height_over_the_boundary_A": -0.7, "neighbours": "1 Ti at 2.44 Å", "an_atom_beside_it_bonds_to_one_beside_its_copy_in_the_next_cell": true, "largest_move_of_another_atom_A": 1.4, "counts_as_the_interface": true, "energy_eV": {"r2SCAN": 0.41}, "electron_barrier_shift_eV": {"r2SCAN": null}}, {"relaxed_in": "r2SCAN", "place": "the interface", "sort": "as an interstitial", "height_over_the_boundary_A": -0.6, "neighbours": "1 Si at 2.39 Å and 1 Ti at 2.50 Å", "counts_as_the_interface": true, "energy_eV": {"r2SCAN": 0.74}, "electron_barrier_shift_eV": {"r2SCAN": 0.16}}, {"relaxed_in": "r2SCAN", "place": "the first atomic layer of C49-TiSi₂", "sort": "in place of Si", "height_over_the_boundary_A": 0.9, "neighbours": "4 Ti at 2.55 to 2.62 Å", "replaces_atom": 94, "counts_as_the_interface": true, "energy_eV": {"r2SCAN": -0.79, "HSE06": -0.8}, "electron_barrier_shift_eV": {"r2SCAN": 0.12, "HSE06": 0.17}}, {"relaxed_in": "r2SCAN", "place": "the interface", "sort": "as an interstitial", "height_over_the_boundary_A": 0.9, "neighbours": "4 Ti at 2.45 to 2.67 Å", "largest_move_of_another_atom_A": 2.5, "counts_as_the_interface": true, "energy_eV": {"r2SCAN": 0.0, "HSE06": 0.0}, "electron_barrier_shift_eV": {"r2SCAN": 0.18, "HSE06": 0.22}}, {"relaxed_in": "r2SCAN", "place": "the interior of C49-TiSi₂", "sort": "as an interstitial", "height_over_the_boundary_A": 7.8, "neighbours": "1 Si at 2.13 Å and 3 Ti at 2.33 to 2.41 Å", "largest_move_of_another_atom_A": 1.1, "counts_as_the_interface": false, "energy_eV": {"r2SCAN": 6.84, "HSE06": 6.99}}, {"relaxed_in": "r2SCAN", "place": "the interior of C49-TiSi₂", "sort": "as an interstitial", "height_over_the_boundary_A": 7.8, "neighbours": "1 Si at 2.14 Å and 3 Ti at 2.33 to 2.41 Å", "largest_move_of_another_atom_A": 1.1, "counts_as_the_interface": false, "energy_eV": {"r2SCAN": 6.92}}, {"relaxed_in": "r2SCAN", "place": "the interior of C49-TiSi₂", "sort": "in place of Si", "height_over_the_boundary_A": 8.1, "neighbours": "4 Ti at 2.50 to 2.51 Å", "replaces_atom": 132, "counts_as_the_interface": false, "energy_eV": {"r2SCAN": 2.94}}], "change_in_an_electrons_potential_energy": {"about": "In r²SCAN, with the dopant on that lowest site: the median over the other atoms in slices of 4 Å, against the deep atoms of Si.", "height_over_the_boundary_A": [-29, -26, -23, -19, -14, -10, -6, -2, 2, 7, 10, 14, 17], "eV": [0.0, 0.0, 0.0, 0.0, 0.0, 0.0, 0.0, 0.0, -0.15, -0.17, -0.18, -0.18, -0.18]}, "why_null": ["For a shift in sites: a site's form may exist only in a dense sheet, and no wider cell bore it out."], "structures": {"about": "Cartesian positions in Å, both relaxed in r²SCAN. The doped one has the lowest site at the interface, and began from PET-MAD's relaxed structure. Atoms count from 1.", "cell": [[7.6993, 0.0, 0.0], [0.0, 7.6993, 0.0], [0.0, 0.0, 61.1547]], "boundary_z": 37.22, "held_atoms": [1, 2, 9, 10, 17, 18, 25, 26, 33, 34, 35, 36, 37, 38, 39, 40, 141, 143, 144, 149, 151, 152, 157, 159, 160, 165, 167, 168, 173, 175, 176], "clean": ["Si 3.557 3.854 7.873", "Si 3.905 5.779 9.159", "Si 5.825 1.930 10.520", "Si 5.788 3.855 11.880", "Si 0.014 0.005 13.240", "Si 0.016 1.930 14.601", "Si 1.941 5.780 15.962", "Si 1.941 0.005 17.323", "Si 3.558 0.004 7.873", "Si 3.905 1.929 9.159", "Si 5.825 5.779 10.520", "Si 5.788 0.005 11.880", "Si 0.014 3.855 13.240", "Si 0.016 5.780 14.601", "Si 1.941 1.930 15.962", "Si 1.941 3.856 17.323", "Si 7.406 3.855 7.877", "Si 0.056 5.780 9.162", "Si 1.976 1.930 10.520", "Si 1.939 3.855 11.880", "Si 3.864 0.005 13.241", "Si 3.866 1.930 14.602", "Si 5.791 5.780 15.963", "Si 5.791 0.006 17.325", "Si 7.405 0.005 7.877", "Si 0.055 1.930 9.162", "Si 1.977 5.780 10.520", "Si 1.939 0.005 11.880", "Si 3.864 3.855 13.241", "Si 3.866 5.780 14.602", "Si 5.791 1.930 15.963", "Si 5.791 3.855 17.325", "H 2.084 3.853 7.670", "H 4.124 3.854 6.500", "H 2.085 0.004 7.669", "H 4.125 0.004 6.500", "H 0.270 3.855 6.503", "H 5.932 3.857 7.678", "H 5.931 0.006 7.679", "H 0.269 0.005 6.503", "Si 3.865 3.856 18.685", "Si 3.865 5.781 20.047", "Si 5.790 1.931 21.404", "Si 5.790 3.855 22.765", "Si 0.012 0.007 24.131", "Si 0.013 1.932 25.493", "Si 1.941 5.781 26.832", "Si 1.935 7.697 28.195", "Si 3.852 3.857 29.578", "Si 3.865 0.006 18.685", "Si 3.864 1.931 20.046", "Si 5.791 5.781 21.406", "Si 5.791 0.008 22.765", "Si 0.011 3.855 24.130", "Si 0.007 5.780 25.491", "Si 1.941 1.932 26.847", "Si 1.947 3.865 28.195", "Si 3.840 0.003 29.572", "Si 0.017 3.856 18.685", "Si 0.017 5.780 20.047", "Si 1.941 1.931 21.411", "Si 1.941 3.857 22.774", "Si 3.871 0.007 24.130", "Si 3.869 1.931 25.493", "Si 5.791 5.781 26.871", "Si 5.788 0.012 28.233", "Si 0.042 3.861 29.572", "Si 0.017 0.006 18.685", "Si 0.018 1.931 20.046", "Si 1.941 5.781 21.410", "Si 1.941 0.006 22.774", "Si 3.869 3.856 24.131", "Si 3.875 5.782 25.491", "Si 5.791 1.931 26.862", "Si 5.794 3.851 28.233", "Si 0.031 0.006 29.578", "Si 3.858 5.783 30.941", "Si 5.791 1.932 32.186", "Si 5.746 3.801 33.576", "Si 7.690 7.697 35.047", "Si 0.005 1.911 36.420", "Si 3.450 6.584 38.231", "Si 3.818 1.926 30.931", "Si 5.791 5.782 32.290", "Si 5.836 0.063 33.577", "Si 7.598 3.819 35.003", "Si 7.041 5.776 36.259", "Si 1.941 1.935 37.767", "Si 0.025 5.780 30.941", "Si 1.941 1.932 32.390", "Si 1.907 3.900 33.739", "Si 3.984 0.047 35.004", "Si 3.878 1.955 36.421", "Si 6.501 0.504 38.177", "Si 0.065 1.937 30.931", "Si 1.941 5.782 32.319", "Si 1.975 7.664 33.739", "Si 3.892 3.867 35.048", "Si 4.540 5.789 36.260", "Si 5.080 3.367 38.178", "Ti 1.166 7.320 38.961", "Ti 6.557 0.385 42.940", "Si 1.170 7.319 43.556", "Si 7.329 6.559 40.881", "Si 0.401 1.165 40.927", "Ti 4.208 1.212 38.957", "Ti 1.941 1.936 42.971", "Si 4.256 1.167 43.559", "Si 2.696 0.401 40.921", "Si 3.481 2.706 40.927", "Ti 2.716 4.250 38.961", "Ti 0.389 5.016 42.934", "Si 2.711 4.252 43.556", "Si 1.185 3.470 40.921", "Si 1.941 5.785 40.912", "Ti 7.373 2.658 38.957", "Ti 5.024 3.486 42.940", "Si 7.325 2.704 43.559", "Si 5.790 1.936 40.916", "Si 6.557 4.242 40.883", "Ti 5.791 5.785 38.748", "Ti 3.493 6.555 42.934", "Si 5.790 5.785 43.573", "Si 4.252 5.012 40.881", "Si 5.024 7.328 40.883", "Si 0.433 4.986 38.231", "Ti 2.710 0.396 45.803", "Si 0.400 1.162 45.160", "Ti 5.790 1.936 45.805", "Si 3.481 2.709 45.160", "Ti 4.252 5.016 45.806", "Si 1.941 5.785 45.165", "Ti 1.171 3.476 45.803", "Si 6.561 4.243 45.169", "Ti 7.329 6.555 45.806", "Si 5.020 7.327 45.169", "Ti 0.401 1.166 49.816", "Si 2.710 0.396 50.507", "Si 1.171 7.326 47.814", "Si 1.941 1.936 47.817", "Ti 4.250 1.166 52.649", "Si 1.941 1.936 52.151", "Si 2.711 0.397 54.654", "Si 3.480 2.706 54.655", "Ti 3.481 2.706 49.816", "Si 5.790 1.936 50.507", "Si 4.251 1.166 47.815", "Si 5.020 3.476 47.819", "Ti 7.330 2.706 52.649", "Si 5.020 3.476 52.151", "Si 5.790 1.936 54.654", "Si 6.560 4.246 54.655", "Ti 1.941 5.786 49.816", "Si 4.250 5.016 50.507", "Si 2.710 4.246 47.814", "Si 3.480 6.557 47.819", "Ti 5.790 5.786 52.649", "Si 3.481 6.556 52.150", "Si 4.250 5.016 54.654", "Si 5.020 7.326 54.655", "Ti 6.560 4.246 49.818", "Si 1.171 3.476 50.507", "Si 7.330 2.706 47.815", "Si 0.401 5.015 47.819", "Ti 2.710 4.246 52.649", "Si 0.401 5.016 52.150", "Si 1.171 3.476 54.654", "Si 1.941 5.786 54.655", "Ti 5.021 7.326 49.818", "Si 7.330 6.556 50.507", "Si 5.790 5.786 47.816", "Si 6.561 0.396 47.819", "Ti 1.171 7.326 52.649", "Si 6.560 0.396 52.151", "Si 7.330 6.556 54.654", "Si 0.401 1.166 54.655"], "doped": ["Si 3.557 3.854 7.415", "Si 3.905 5.779 8.701", "Si 5.824 1.927 10.063", "Si 5.784 3.851 11.424", "Si 0.009 0.000 12.785", "Si 0.009 1.924 14.147", "Si 1.933 5.772 15.509", "Si 1.930 -0.003 16.871", "Si 3.558 0.004 7.415", "Si 3.905 1.929 8.701", "Si 5.824 5.777 10.063", "Si 5.784 0.002 11.424", "Si 0.009 3.849 12.785", "Si 0.009 5.774 14.147", "Si 1.933 1.922 15.509", "Si 1.930 3.846 16.871", "Si 7.406 3.855 7.420", "Si 0.056 5.780 8.704", "Si 1.976 1.927 10.063", "Si 1.935 3.851 11.423", "Si 3.859 0.000 12.786", "Si 3.859 1.924 14.147", "Si 5.783 5.772 15.510", "Si 5.780 -0.003 16.871", "Si 7.405 0.005 7.420", "Si 0.055 1.930 8.704", "Si 1.976 5.777 10.063", "Si 1.935 0.002 11.424", "Si 3.859 3.850 12.786", "Si 3.859 5.774 14.147", "Si 5.783 1.922 15.509", "Si 5.780 3.846 16.872", "H 2.084 3.853 7.212", "H 4.124 3.854 6.042", "H 2.085 0.004 7.211", "H 4.125 0.004 6.043", "H 0.270 3.855 6.046", "H 5.932 3.857 7.220", "H 5.931 0.006 7.221", "H 0.269 0.005 6.045", "Si 3.854 3.844 18.234", "Si 3.852 5.769 19.595", "Si 5.776 1.917 20.956", "Si 5.772 3.840 22.318", "Si -0.004 -0.011 23.684", "Si -0.004 1.916 25.042", "Si 1.919 5.761 26.395", "Si 1.911 7.679 27.759", "Si 3.834 3.832 29.141", "Si 3.854 -0.005 18.233", "Si 3.851 1.918 19.596", "Si 5.776 5.767 20.957", "Si 5.774 -0.008 22.318", "Si -0.004 3.840 23.680", "Si -0.011 5.761 25.045", "Si 1.919 1.912 26.406", "Si 1.923 3.842 27.761", "Si 3.831 -0.010 29.118", "Si 0.005 3.844 18.233", "Si 0.002 5.768 19.595", "Si 1.926 1.917 20.960", "Si 1.924 3.843 22.321", "Si 3.850 -0.012 23.681", "Si 3.844 1.912 25.043", "Si 5.769 5.761 26.421", "Si 5.770 -0.003 27.775", "Si 0.001 3.827 29.122", "Si 0.005 -0.005 18.234", "Si 0.003 1.919 19.596", "Si 1.926 5.767 20.957", "Si 1.923 -0.010 22.322", "Si 3.849 3.839 23.683", "Si 3.851 5.764 25.046", "Si 5.769 1.912 26.402", "Si 5.763 3.825 27.777", "Si -0.002 -0.015 29.139", "Si 3.852 5.774 30.484", "Si 5.762 1.904 31.784", "Si 5.726 3.775 33.178", "Si 7.666 7.645 34.658", "Si 0.188 1.978 35.897", "Si 3.510 6.498 37.956", "Si 3.802 1.897 30.499", "Si 5.761 5.757 31.873", "Si 5.802 0.035 33.183", "Si 7.663 3.867 34.500", "Si 7.041 5.682 35.883", "Si 1.955 1.947 37.638", "Si -0.025 5.744 30.485", "Si 1.913 1.903 31.941", "Si 1.952 3.905 33.238", "Si 3.876 -0.111 34.513", "Si 3.645 1.738 35.921", "Si 5.727 2.611 36.504", "Si 0.026 1.916 30.500", "Si 1.914 5.761 31.813", "Si 1.889 7.606 33.254", "Si 3.866 3.806 34.671", "Si 4.501 5.757 35.899", "Si 5.036 3.570 38.410", "Ti 1.192 7.308 38.893", "Ti 6.567 0.409 42.950", "Si 1.180 7.333 43.553", "Si 7.351 6.561 40.933", "Si 0.423 1.172 40.896", "Ti 4.251 1.152 38.834", "Ti 1.945 1.941 42.924", "Si 4.253 1.172 43.557", "Si 2.721 0.395 40.855", "Si 3.479 2.695 40.861", "Ti 2.670 4.253 38.903", "Ti 0.412 5.021 42.944", "Si 2.721 4.249 43.547", "Si 1.170 3.481 40.871", "Si 1.948 5.787 40.884", "Ti 7.362 2.690 38.863", "Ti 5.028 3.472 42.913", "Si 7.337 2.714 43.558", "Si 5.802 1.938 40.887", "Si 6.577 4.256 40.903", "Ti 5.820 5.847 38.982", "Ti 3.487 6.564 42.935", "Si 5.796 5.787 43.549", "Si 4.251 5.024 40.894", "Si 5.027 7.335 40.927", "Si 0.363 5.035 37.964", "Ti 2.717 0.399 45.801", "Si 0.408 1.172 45.159", "Ti 5.795 1.940 45.800", "Si 3.485 2.710 45.158", "Ti 4.255 5.018 45.799", "Si 1.947 5.789 45.154", "Ti 1.176 3.481 45.800", "Si 6.564 4.250 45.159", "Ti 7.335 6.560 45.800", "Si 5.025 7.327 45.156", "Ti 0.402 1.168 49.814", "Si 2.712 0.398 50.504", "Si 1.175 7.328 47.811", "Si 1.945 1.939 47.814", "Ti 4.250 1.166 52.649", "Si 1.940 1.936 52.148", "Si 2.711 0.397 54.654", "Si 3.480 2.706 54.655", "Ti 3.483 2.707 49.814", "Si 5.792 1.938 50.505", "Si 4.255 1.169 47.810", "Si 5.024 3.478 47.815", "Ti 7.330 2.706 52.649", "Si 5.020 3.476 52.149", "Si 5.790 1.936 54.654", "Si 6.560 4.246 54.655", "Ti 1.943 5.788 49.814", "Si 4.252 5.017 50.505", "Si 2.715 4.249 47.811", "Si 3.483 6.559 47.815", "Ti 5.790 5.786 52.649", "Si 3.481 6.556 52.148", "Si 4.250 5.016 54.654", "Si 5.020 7.326 54.655", "Ti 6.563 4.248 49.813", "Si 1.172 3.478 50.505", "Si 7.334 2.708 47.811", "Si 0.405 5.018 47.815", "Ti 2.710 4.246 52.649", "Si 0.401 5.016 52.149", "Si 1.171 3.476 54.654", "Si 1.941 5.786 54.655", "Ti 5.023 7.327 49.814", "Si 7.332 6.557 50.504", "Si 5.794 5.788 47.811", "Si 6.565 0.398 47.815", "Ti 1.171 7.326 52.649", "Si 6.560 0.396 52.148", "Si 7.330 6.556 54.654", "Si 0.401 1.166 54.655", "Cl 6.599 0.267 38.040"]}, "notes_on_the_results": {"warnings": ["At the interface r²SCAN puts Cl 0.79 eV lower in place of Si, so the main values aren't those of its lowest site.", "In r²SCAN the fit leaves C49-TiSi₂ under a mean pressure of 8.3 GPa, which can move a misfitting dopant's energy there by tenths of an eV from a relaxed film's.", "A form of the main sites' sort that r²SCAN puts up to 0.3 eV lower was set aside, in which an atom beside Cl bonds to one beside its copy in the next cell. Where such forms were tried in a wider cell of bulk-like Si, they didn't survive.", "In r²SCAN the segregation energy from Si changes by +0.25 eV at the lower density, so the main value isn't a lone dopant's.", "Inside C49-TiSi₂, r²SCAN puts Cl 3.90 eV lower in place of Si, so the main value from there isn't counted from its lowest site.", "In r²SCAN the segregation energy from C49-TiSi₂ changes by −0.44 eV at the lower density, so the main value isn't a lone dopant's."]}, "run_times": ["r²SCAN relaxation in our DFT code, 63 runs (176 to 353 atoms): 147 to 904 s each on 16 vCPUs (AMD EPYC, Intel Xeon).", "search of the dopant's sites with the learned potential PET-MAD (176 atoms): 742 s on 16 vCPUs (AMD EPYC).", "r²SCAN single point in our DFT code, 25 runs (2 to 352 atoms): 3 to 534 s each on 16 vCPUs (AMD EPYC, Intel Xeon).", "run in our DFT code that needed a larger machine, 4 runs (177 atoms): 560 to 2,802 s each on 16 vCPUs (AMD EPYC, Intel Xeon).", "r²SCAN relaxation in our DFT code, 4 runs (177 atoms): 293 to 1,643 s each on 32 vCPUs (AMD EPYC).", "HSE06 single point in our DFT code, 5 runs (176 to 177 atoms): 467 to 773 s each on 60 vCPUs (Intel Xeon).", "HSE06 single point in our DFT code, 5 runs (176 to 177 atoms): 324 to 367 s each on 32 vCPUs (AMD EPYC).", "HSE06 single point in our DFT code (2 atoms): 7 s on 16 vCPUs (AMD EPYC).", "r²SCAN single point in our DFT code, 3 runs (353 atoms): 326 to 453 s each on 32 vCPUs (AMD EPYC).", "r²SCAN band edges of a bulk crystal in our DFT code, 2 runs (2 atoms): 5 s each on 16 vCPUs (AMD EPYC).", "HSE06 band edges of a bulk crystal in our DFT code (2 atoms): 7 s on 16 vCPUs (AMD EPYC)."]}